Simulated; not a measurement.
{"formula": "In2Se", "space_group": "Cmcm", "property": "Bader charges", "method": {"name": "r²SCAN+rVV10, with Bader's analysis of the density", "program": "our DFT code", "known_error": "In our tests on over 100 crystals, our DFT code's and VASP's mean charges of an element differed by 0.01 e in the median, and by about 0.3 e at most, in perchlorates, where our DFT code's match a calculation with all the electrons."}, "notes": ["Sites are numbered by element in the order of the structure's list, and are given only where an element's atoms differ by 0.05 e or more.", "A Bader charge is not an oxidation state: in a salt it's usually smaller, and in an alloy it also counts how the atoms share the space.", "Our own script averages the atoms' charges, and gives any maximum of the density on a bond between two like atoms of a non-metal or metalloid to those atoms.", "Electrons between the atoms, as in an electride, count as an atom's unless the density has a maximum there."], "values": {"mean_charges_e": {"In": 0.48, "Se": -0.96}, "charges_of_unlike_sites_e": {"In1": 0.35, "In2": 0.61}, "mean_basin_volumes_Å3": {"In": 24.6, "Se": 29.5}}, "structure": {"cell": {"a": 4.102, "b": 12.685, "c": 6.046}, "sites": [["In", "4c", 0, 0.0151, 0.25], ["In", "4c", 0, 0.3334, 0.25], ["Se", "4c", 0, 0.6768, 0.25]], "relaxed_in": "r²SCAN+rVV10", "starting_structure": "a calculated one from the Alexandria database"}, "ground_state": {"method": "r²SCAN+rVV10", "program": "our DFT code", "energy_above_hull_meV_per_atom": 35, "magnetic_order": "none"}, "run_times": {"this_property": ["Our DFT code, r²SCAN+rVV10 single point with Bader charges (6 atoms, 560 k-points): 30 s on 4 vCPUs (Intel Xeon)."]}}